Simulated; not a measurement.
{"property": "how strain changes a hop's barrier", "host": "rock-salt MgO", "formula": "MgO", "defect": "C on a site of O paired with a vacancy of O", "symbol": "C_O–v_O", "method": "Plane-wave PAW DFT, in a supercell of 160 sites with one k-point away from Γ, Gaussian smearing of 0.01 eV and no symmetry, at 0 K and without vibrations, dispersion or spin–orbit coupling. The starts are the lowest form and the highest saddle of the lowest path for long-range travel that a search with elastic bands had found in r²SCAN, without strain and with an older build. That path keeps the vacancy within 4.3 Å of the guest. r²SCAN relaxed the atoms to 0.005 eV/Å without strain, and to 0.01 at each strain of the series. The saddle, to twice those forces, came from a minimum-mode search that tested its curvature and order once but not its ends, and was mostly followed by relaxations across that mode and our own Newton steps along it. HSE06 and PBEsol each moved the atoms again, without strain. Each method has its own lattice and elastic constants, and its cutoff's middle is 570 eV in r²SCAN, 510 eV in HSE06 and 510 eV in PBEsol. Each relaxed cell was searched for lower electronic states. A strained one starts from the unstrained structure and magnetic order, so another form may come lower under strain. Dipoles come from the stress less the perfect supercell's, averaged over the defect's own symmetry. Charged formation energies have Kumagai and Oba's correction, with r²SCAN's static permittivity and its slope in the strain. Their dipoles take the band edge's own slope, in place of the program's estimated offset. A barrier is a plain difference of energies.", "known_error": "This kind missed its check against measurements. The main methods missed five measured migration volumes, all small, by 93% of their mean size on average. Only one was in a host with a gap, germanium, where r²SCAN has the right sign but over twice the size. No saddle's anisotropy was checked. A migration volume can depend on the supercell's size, mostly in oxides and Ge. In r²SCAN a larger supercell changed 13 of 77 migration volumes by over 10% and 0.5 Å³, with a median of 19% among those. Ten of them were among the 32 in oxides, and two among the five in Ge.", "definitions": "Strain and stress are positive in tension. The conventional cell's a lies along x and its b in the plane of x and y, and tensors are listed as xx, yy, zz, yz, xz and xy. The elastic dipole is minus the formation energy's slope in the strain, with the atoms' chemical potentials fixed. The relaxation volume is that energy's slope in the pressure, where 1 Å³ is 6.24 meV/GPa. It's the crystal's change of volume at a fixed number of sites. An atom's listed neighbours are only its nearest, and may leave out bonds that are over about a tenth longer. So these volumes and the series leave out the new site that a vacancy's atom may take elsewhere, which its formation volume and enthalpy would include. A charged defect's values depend on where its electrons go, and have the Fermi level tied to the valence band's top unless they name the conduction band. Where a strain splits either edge, dipoles and slopes take its mean. The barrier is the saddle's energy over the lowest form's, which needn't lie beside it, and leaves out the defect's formation. The migration dipole is the saddle's less the mean over the lowest form's orientations, and a positive migration volume means that pressure raises the barrier. Under biaxial strain the crystal is a film on the named plane with a free face, and under uniaxial stress a bar along the named direction with free sides, both by linear elasticity. Slopes are for the printed orientation under each equivalent plane or direction. The series takes at each sign the one that lowers the energy most, as if the defect could turn, and does so for the form and the saddle separately, so it gives the easiest copy of this hop, which needn't be enough for long-range travel. The barrier's slopes hold only while a strain splits the lowest form's orientations by less than kT.", "notes": ["Another saddle on the path lay within 0.15 eV of this one, and could become the highest under strain.", "This charge needn't be the stable one at a given Fermi level.", "The series changes the barrier by more than the margin at which the search met another form. No such rival was strained, so at the larger strains this needn't be the barrier to travel."], "host_crystal": {"space_group": "Fm-3m", "a_b_c_Å": {"r²SCAN": [4.204, 4.204, 4.204], "HSE06": [4.202, 4.202, 4.202], "PBEsol": [4.215, 4.215, 4.215]}, "volume_per_atom_Å3": {"r²SCAN": 9.29, "HSE06": 9.27, "PBEsol": 9.36}, "bulk_modulus_GPa": {"r²SCAN": 167, "HSE06": 167, "PBEsol": 157}, "elastic_constants_in_r²SCAN_GPa": {"C11": 310, "C12": 95, "C44": 157}, "band_gap_eV": {"r²SCAN": 5.69, "HSE06": 6.55, "PBEsol": 4.62}, "gap_under_pressure_meV_per_GPa": {"r²SCAN": 61.2, "HSE06": 64.5, "PBEsol": 61.0}}, "lowest_form": {"charge": -2, "net_spin_μB": 0, "structure_in_r²SCAN": {"point_group_within_0.1_Å": "mm2", "in_words": "One C has 6 Mg at 2.05 to 2.07 Å, and lies on a site of O, which in the perfect crystal has 6 neighbours at a mean 2.10 Å. A site of O, which in the perfect crystal has 6 neighbours at a mean 2.10 Å, is empty, with 6 Mg at 2.09 to 2.13 Å from its middle.", "nearest_atoms_Å": ["C -1.04 -1.04 0.00", "Mg -1.09 1.01 0.00", "Mg 1.01 -1.09 0.00", "Mg -1.05 -1.05 -2.06", "Mg -1.05 -1.05 2.06", "Mg -3.11 -1.05 0.00", "Mg -1.05 -3.11 0.00", "Mg 1.05 3.13 0.00", "Mg 3.13 1.05 0.00", "Mg 1.03 1.02 -2.10", "Mg 1.02 1.02 2.10"]}, "Bader_charges_and_volumes_in_r²SCAN": "C -3.04 e and 19.8 Å³; the perfect host's Mg +1.74 e and 4.4 Å³; the perfect host's O -1.74 e and 14.1 Å³", "elastic_dipole_eV": {"r²SCAN": [17.5, 17.5, 18.7, 0.0, 0.0, -0.8], "HSE06": [17.9, 17.9, 19.0, 0.0, 0.0, -0.8], "PBEsol": [16.7, 16.7, 17.9, 0.0, 0.0, -0.8]}, "relaxation_volume_Å3": {"r²SCAN": 17.2, "HSE06": 17.6, "PBEsol": 17.4}, "relaxation_volume_with_the_Fermi_level_at_the_conduction_band_Å3": {"r²SCAN": -2.4, "HSE06": -3.1, "PBEsol": -2.1}}, "saddle": {"charge": -2, "net_spin_μB": 0, "structure_in_r²SCAN": {"point_group_within_0.1_Å": "mmm", "in_words": "One C lies between the sites, with 2 Mg at 1.90 Å and 4 Mg at 2.29 Å. A site of O, which in the perfect crystal has 6 neighbours at a mean 2.10 Å, is empty, with 2 Mg at 1.87 Å, 2 Mg at 2.12 to 2.13 Å and 2 Mg at 2.41 Å from its middle. A second has the same distances. The host's other largest moves are Mg by 0.42 Å and Mg by 0.42 Å.", "nearest_atoms_Å": ["C 0.00 0.00 0.00", "Mg -0.94 -0.94 -1.86", "Mg 0.94 0.94 -1.86", "Mg -0.94 -0.94 1.86", "Mg 0.94 0.94 1.86", "Mg -1.34 1.34 0.00", "Mg 1.34 -1.34 0.00", "Mg -3.17 -1.05 0.00", "Mg 3.17 1.05 0.00", "Mg 1.05 3.18 0.00", "Mg -1.05 -3.18 0.00"]}, "Bader_charges_and_volumes_in_r²SCAN": "C -2.86 e and 21.3 Å³", "elastic_dipole_eV": {"r²SCAN": [29.2, 29.2, 21.1, 0.0, 0.0, -11.9], "HSE06": [29.5, 29.5, 21.7, 0.0, 0.0, -11.7], "PBEsol": [28.2, 28.2, 20.8, 0.0, 0.0, -11.5]}, "relaxation_volume_Å3": {"r²SCAN": 25.5, "HSE06": 25.9, "PBEsol": 26.2}, "relaxation_volume_with_the_Fermi_level_at_the_conduction_band_Å3": {"r²SCAN": 5.9, "HSE06": 5.2, "PBEsol": 6.7}}, "hop": {"largest_moves_between_its_ends": "C by (2.1, 2.1, 0.0) Å", "barrier_eV": {"r²SCAN": 4.7, "HSE06": 4.72, "PBEsol": 4.18}, "migration_dipole_eV": {"r²SCAN": [11.3, 11.3, 3.2, 0.0, 0.0, -11.9], "HSE06": [11.3, 11.3, 3.5, 0.0, 0.0, -11.7], "PBEsol": [11.2, 11.2, 3.7, 0.0, 0.0, -11.5]}, "migration_volume_Å3": {"r²SCAN": 8.3, "HSE06": 8.3, "PBEsol": 8.8}, "slopes_of_the_barrier": {"meV_per_%_of_biaxial_strain": {"(0 0 1)": {"r²SCAN": -207, "HSE06": -203, "PBEsol": -201}, "(0 1 0), (1 0 0)": {"r²SCAN": -76, "HSE06": -76, "PBEsol": -79}}, "meV_per_%_of_strain_under_uniaxial_stress": {"[1 1 0]": {"r²SCAN": 27, "HSE06": 25, "PBEsol": 28}, "[1 -1 0]": {"r²SCAN": -223, "HSE06": -219, "PBEsol": -216}, "[1 0 -1], [0 1 1], [1 0 1], [0 1 -1]": {"r²SCAN": -36, "HSE06": -36, "PBEsol": -37}}}, "classical_rates_with_an_assumed_prefactor_of_1e13_per_s": {"at_400_°C": {"log10_of_hops_per_s": {"r²SCAN": -22.2, "HSE06": -22.3, "PBEsol": -18.3}, "factor_at_1_GPa_of_pressure": {"r²SCAN": 0.41, "HSE06": 0.41, "PBEsol": 0.39}, "range_of_the_methods_in_decades": 4.0}}}, "agreement_of_the_methods": "Each of the defect's volumes and slopes has 3 methods. Of the 10 that aren't close to zero, they agree on every sign, and their range is a median 4% of the largest size.", "series_in_r²SCAN": {"hydrostatic_pressure": {"volume_change_%": [-1.5, 0.0, 1.5], "pressure_GPa": [2.58, 0.0, -2.42], "lowest_form": {"mean_distance_from_C_to_its_6_nearest_Mg_Å": [2.051, 2.06, 2.069], "mean_distance_from_an_empty_site_of_O_to_its_neighbours_Å": [2.093, 2.108, 2.123]}, "saddle": {"mean_distance_from_C_to_its_2_nearest_Mg_Å": [1.893, 1.902, 1.911], "mean_distance_from_an_empty_site_of_O_to_its_neighbours_Å": [2.124, 2.137, 2.15]}, "barrier_eV": [4.829, 4.7, 4.571]}, "biaxial_strain_on_(0 0 1)_unless_another_is_named": {"strain_%": [-2.0, -1.0, 0.0, 1.0, 2.0], "stress_GPa": [-7.88, -3.7, 0.0, 3.26, 6.12], "volume_change_per_unit_strain": 1.39, "lowest_form": {"plane": ["(0 0 1)", "(0 0 1)", null, "(0 1 0)", "(0 1 0)"], "mean_distance_from_C_to_its_6_nearest_Mg_Å": [2.042, 2.051, 2.06, 2.068, 2.076], "mean_distance_from_an_empty_site_of_O_to_its_neighbours_Å": [2.083, 2.095, 2.108, 2.122, 2.137]}, "saddle": {"plane": ["(0 1 0)", "(0 1 0)", null, "(0 0 1)", "(0 0 1)"], "mean_distance_from_C_to_its_2_nearest_Mg_Å": [1.895, 1.898, 1.902, 1.918, 1.934], "mean_distance_from_an_empty_site_of_O_to_its_neighbours_Å": [2.117, 2.127, 2.137, 2.151, 2.165]}, "barrier_eV": [4.806, 4.771, 4.7, 4.498, 4.292]}, "uniaxial_stress_along_[1 1 0]_unless_another_is_named": {"strain_%": [-1.0, 0.0, 1.0], "stress_GPa": [-3.4, 0.0, 3.19], "volume_change_per_unit_strain": 0.66, "lowest_form": {"direction": ["[1 1 0]", null, "[1 -1 0]"], "mean_distance_from_C_to_its_6_nearest_Mg_Å": [2.056, 2.06, 2.064], "mean_distance_from_an_empty_site_of_O_to_its_neighbours_Å": [2.102, 2.108, 2.114]}, "saddle": {"direction": ["[1 1 0]", null, "[1 -1 0]"], "mean_distance_from_C_to_its_2_nearest_Mg_Å": [1.899, 1.902, 1.914], "mean_distance_from_an_empty_site_of_O_to_its_neighbours_Å": [2.13, 2.137, 2.144]}, "barrier_eV": [4.687, 4.7, 4.48]}}, "run_times": ["r²SCAN relaxation and search for lower states of the perfect supercell, in the DFT code (160 atoms): 104 s on 8 vCPUs (AMD EPYC).", "r²SCAN relaxation and search for lower states, in the DFT code (159 atoms): 244 s on 8 vCPUs (Intel Xeon).", "r²SCAN relaxations and searches for lower states under strain of the perfect supercell, in the DFT code, 5 runs (160 atoms): 143 to 324 s each on 8 vCPUs (AMD EPYC).", "r²SCAN relaxations and searches for lower states under strain, in the DFT code (159 atoms): 2,191 s on 8 vCPUs (Intel Xeon).", "r²SCAN saddle search and search for lower states, in the DFT code (159 atoms): 1,517 s on 8 vCPUs (Intel Xeon).", "r²SCAN saddle searches and searches for lower states under strain, in the DFT code (159 atoms): 1,932 s on 8 vCPUs (AMD EPYC 9755).", "HSE06 relaxation and search for lower states of the perfect supercell, in the DFT code (160 atoms): 27 s on one H100.", "HSE06 relaxation and search for lower states, in the DFT code (159 atoms): 26 s on one H100.", "HSE06 saddle search and search for lower states, in the DFT code (159 atoms): 26 s on one H100.", "PBEsol relaxation and search for lower states of the perfect supercell, in the DFT code (160 atoms): 60 s on 8 vCPUs (AMD EPYC).", "PBEsol relaxation and search for lower states, in the DFT code (159 atoms): 120 s on 8 vCPUs (AMD EPYC 9755).", "PBEsol saddle search and search for lower states, in the DFT code (159 atoms): 107 s on 8 vCPUs (AMD EPYC 9755)."]}